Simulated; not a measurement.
{"formula": "Ti2Se3", "space_group": "R-3", "property": "phonon-limited electrical resistivity", "method": {"name": "An attempt at harmonic phonons and their coupling to each spin's electrons by linear response in PBEsol, without spin–orbit coupling", "program": "dft", "known_error": "It leaves out magnons and disorder of the spins, and in our tests it gave 0.24 to 0.79 times the measured resistivities of seven magnets that are ordered at 300 K, and Fe's current a polarisation of 21%, against 77% measured in a film (arXiv:2412.20531)."}, "notes": ["It's in PBEsol since we don't run r²SCAN's linear response on magnets.", "The remaining notes are on the crystal's structure and ground state.", "Without a U, r²SCAN can turn an insulating sulfide or selenide with moments into a metal, as r²SCAN did GaV₄S₈ in our tests, though most such metals had no gap in HSE06 either.", "r²SCAN can give a metal moments that are too large, or that the real one lacks, and can choose the wrong order."], "caution": "The crystal's structure or ground state is in some doubt; see the notes after the results.", "structure": {"cell": {"a": 6.298, "c": 17.931}, "sites": [["Ti", "3a", 0, 0, 0], ["Ti", "3b", 0, 0, 0.5], ["Ti", "6c", 0, 0, 0.163], ["Se", "18f", 0.0007, 0.3375, 0.9181]], "relaxed_in": "r²SCAN", "starting_structure": "a calculated one from the Alexandria database"}, "values": {"resistivity_300K_microohm_cm": null}, "ground_state": {"method": "r²SCAN", "program": "dft", "energy_above_hull_meV_per_atom": 3, "magnetic_order": "ferromagnetic", "kind_of_order_is_decided_in_this_method": false}, "notes_on_the_results": {"notes": ["No value is given. PBEsol loses its moments, so the response would be of another state than the ground state's. Either state may be the real one.", "The remaining notes are on the crystal's structure and ground state.", "The magnetic order is undecided, since the lowest states are too close to rank with confidence."]}, "run_times": {"this_property": ["PBEsol single point, 2 runs (10 atoms): 9 s (4×4×4 k-mesh, spin-polarised) and 21 s (448 k-points) on 4 vCPUs (Intel Xeon).", "PBEsol single point (10 atoms, 448 k-points, spin-polarised): 16 s on 16 vCPUs (Intel Xeon).", "PBEsol relaxation (10 atoms, 6×6×6 k-mesh, 7 steps): 16 s on 16 vCPUs (Intel Xeon).", "Together these used 11 vCPU-minutes."]}}